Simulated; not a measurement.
{"formula": "AgAlTeS", "space_group": "I2_12_12_1", "property": "dielectric response", "method": {"name": "r²SCAN perturbation theory for the field, and r²SCAN+rVV10 finite displacements for the vibrations, at 0 K", "program": "dft", "known_error": "In our tests against measurements, in r²SCAN, electronic permittivities over 5, in transition metals' compounds, were typically 16% too high (12 crystals)."}, "notes": ["In our tests on crystals that have gaps under 1.5 eV and no Pb or Bi, the electronic permittivity was up to 40% off.", "The indices and the reflectance, at normal incidence, hold well below the gap and above the vibrations, and the polarisability is by Clausius and Mossotti's relation. A single permittivity is a mean over directions, and the single index and the reflectance follow from the mean electronic permittivity. The principal indices are listed lowest first, and the birefringence is their spread.", "Tensors have x along a and y in the plane of a and b, and a Born tensor is that of the atom at its site's listed position, with a row for each direction of the field.", "The listed frequencies are harmonic, at Γ and transverse, with each degenerate set given once, and a negative one is imaginary. Stability away from Γ wasn't calculated.", "The values leave out spin–orbit coupling.", "The remaining notes are on the crystal's structure and ground state.", "r²SCAN+rVV10 puts Cu's and Ag's filled d levels too high, so such a compound's gap is typically 0.6 to 1.1 eV too narrow, and can close."], "caution": "Some of these results are doubtful; see the notes after them.", "structure": {"cell": {"a": 5.844, "b": 6.264, "c": 11.018}, "sites": [["Ag", "4c", 0, 0.25, 0.0933], ["Al", "4c", 0, 0.25, 0.6125], ["Te", "4a", 0.2596, 0, 0.25], ["S", "4b", 0.25, 0.5547, 0]], "relaxed_in": "r²SCAN+rVV10", "starting_structure": "a calculated one from the Open Quantum Materials Database"}, "values": {"static_permittivity": null, "electronic_permittivity": 6.53, "ionic_permittivity": null, "refractive_index": 2.56, "principal_refractive_indices": [2.526, 2.541, 2.599], "birefringence": 0.073, "reflectance_below_the_gap": 0.191, "electronic_polarisability_Å3_per_formula_unit": 15.6, "static_permittivity_tensor": null, "electronic_permittivity_tensor": [[6.38, 0, 0], [0, 6.76, 0], [0, 0, 6.46]], "born_charges_e": [{"site": "Ag", "mean": 1.11, "tensor": [[1.13, 0.13, 0], [0.03, 1.2, 0], [0, 0, 1.01]]}, {"site": "Al", "mean": 2.59, "tensor": [[2.55, 0.07, 0], [-0.11, 2.58, 0], [0, 0, 2.65]]}, {"site": "Te", "mean": -1.52, "tensor": [[-1.25, 0, 0], [0, -1.66, -0.49], [0, -0.45, -1.66]]}, {"site": "S", "mean": -2.18, "tensor": [[-2.43, 0, -0.79], [0, -2.12, 0], [-0.73, 0, -2.0]]}], "infrared_active_frequencies_cm-1": [-12, 36, 60, 81, 94, 135, 136, 145, 178, 192, 200, 238, 320, 337, 394, 414, 422], "permittivity_that_each_adds": null, "other_optical_frequencies_cm-1": [54, 135, 255, 368], "highest_polar_longitudinal_frequency_cm-1": 455}, "ground_state": {"method": "r²SCAN+rVV10", "program": "dft", "energy_above_hull_meV_per_atom": 66, "magnetic_order": "none"}, "notes_on_the_results": {"notes": ["The static permittivity is too unsure to count as a result. A polar vibration, at 12i cm⁻¹, is too near zero to tell whether the crystal would distort, since for such a vibration a real frequency under 20 cm⁻¹ can't be told from an imaginary one. From the electrons and the real vibrations alone, the static permittivity would be 9.00 along a, 8.91 along b and 8.90 along c, with a mean of 8.94.", "The lowest optical vibration's kinetic energy is 74% Ag and 18% Te, and the highest one's 50% Al and 50% S."]}, "run_times": {"this_property": ["r²SCAN+rVV10 finite-difference Γ-point phonons with their ground state (8 atoms, 75 k-points): 42 s on 16 vCPUs (AMD EPYC).", "r²SCAN DFPT permittivity and Born charges with their ground state (8 atoms, 75 k-points, further k-points of its own for the field's response): 28 s on 16 vCPUs (AMD EPYC).", "Together these used 19 vCPU-minutes."]}}